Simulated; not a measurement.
{"formula": "CuAl6(PO4)4(OH)8·4H2O", "space_group": "P-1", "property": "electric field gradients and quadrupole couplings", "method": {"name": "r²SCAN+U (U = 3 eV on Cu)", "program": "dft", "known_error": "In our tests on 74 crystals, none a known magnet or with a U, 83 quadrupole couplings lay typically 10% from the measured ones, but small ones can be far off, and in four salts with nearly degenerate d orbitals Fe's Mössbauer splittings were mostly 1.6 to 3 times too large."}, "notes": ["The gradients are for atoms at rest. Vzz is the tensor's principal value of largest size. A coupling is the size of eQVzz/h, for the isotope's tabulated quadrupole moment Q (Stone, IAEA, INDC(NDS)-0833, 2021). A site's number counts its element's sites in the structure's order.", "The gradients are those of the magnetic state, whose order, uneven filling of the orbitals or slight distortion can give a site a gradient or an asymmetry that the structure's symmetry forbids. Where it makes a site's atoms differ, the largest is given. An NQR line leaves out the hyperfine field of that order, which would split it.", "Our tests had no ²H. Where water or a CH₃, NH₃ or NH₄ group turns, a measured coupling is an average, and can be far smaller.", "The remaining notes are on the crystal's structure and ground state.", "In our tests on ten oxides and oxychlorides of divalent Cu, the gap in r²SCAN with a U missed measured ones by 0.4 eV on average, and was from 1.0 too narrow to 0.4 too wide.", "r²SCAN+U can choose the wrong magnetic order, or give one to a crystal that really has none."], "caution": "The crystal's structure or ground state is in some doubt; see the notes after the results.", "values": {"sites": {"Cu": {"Vzz_1e21_V_per_m2": -15.1, "asymmetry": 0.36, "Vzz_axis": "at 88° to its shortest bond (to O)", "isotope": "63Cu", "quadrupole_coupling_size_MHz": 80.4, "highest_NQR_line_MHz": 41.0}, "Al1": {"Vzz_1e21_V_per_m2": 0.81, "asymmetry": 0.63, "isotope": "27Al", "quadrupole_coupling_size_MHz": 2.87, "highest_NQR_line_MHz": 0.807}, "Al2": {"Vzz_1e21_V_per_m2": -2.08, "asymmetry": 0.54, "isotope": "27Al", "quadrupole_coupling_size_MHz": 7.37, "highest_NQR_line_MHz": 2.1}, "Al3": {"Vzz_1e21_V_per_m2": -1.89, "asymmetry": 0.7, "isotope": "27Al", "quadrupole_coupling_size_MHz": 6.71, "highest_NQR_line_MHz": 1.87}, "H1": {"Vzz_1e21_V_per_m2": 3.93, "asymmetry": 0.04, "isotope": "2H", "quadrupole_coupling_size_MHz": 0.272, "highest_NQR_line_MHz": 0.206}, "H2": {"Vzz_1e21_V_per_m2": 3.37, "asymmetry": 0.11, "isotope": "2H", "quadrupole_coupling_size_MHz": 0.233, "highest_NQR_line_MHz": 0.182}, "H3": {"Vzz_1e21_V_per_m2": 3.42, "asymmetry": 0.1, "isotope": "2H", "quadrupole_coupling_size_MHz": 0.237, "highest_NQR_line_MHz": 0.183}, "H4": {"Vzz_1e21_V_per_m2": 3.87, "asymmetry": 0.06, "isotope": "2H", "quadrupole_coupling_size_MHz": 0.267, "highest_NQR_line_MHz": 0.204}, "H5": {"Vzz_1e21_V_per_m2": 3.02, "asymmetry": 0.11, "isotope": "2H", "quadrupole_coupling_size_MHz": 0.209, "highest_NQR_line_MHz": 0.162}, "H6": {"Vzz_1e21_V_per_m2": 3.08, "asymmetry": 0.02, "isotope": "2H", "quadrupole_coupling_size_MHz": 0.213, "highest_NQR_line_MHz": 0.161}, "H7": {"Vzz_1e21_V_per_m2": 3.22, "asymmetry": 0.14, "isotope": "2H", "quadrupole_coupling_size_MHz": 0.222, "highest_NQR_line_MHz": 0.174}, "H8": {"Vzz_1e21_V_per_m2": 3.79, "asymmetry": 0.1, "isotope": "2H", "quadrupole_coupling_size_MHz": 0.262, "highest_NQR_line_MHz": 0.203}, "P1": {"Vzz_1e21_V_per_m2": 0.62, "asymmetry": 0.71}, "P2": {"Vzz_1e21_V_per_m2": -1.07, "asymmetry": 0.28}, "O1": {"Vzz_1e21_V_per_m2": 9.05, "asymmetry": 0.44, "isotope": "17O", "quadrupole_coupling_size_MHz": 5.6, "highest_NQR_line_MHz": 1.62}, "O2": {"Vzz_1e21_V_per_m2": -13.1, "asymmetry": 0.72, "isotope": "17O", "quadrupole_coupling_size_MHz": 8.12, "highest_NQR_line_MHz": 2.25}, "O3": {"Vzz_1e21_V_per_m2": 9.82, "asymmetry": 0.35, "isotope": "17O", "quadrupole_coupling_size_MHz": 6.08, "highest_NQR_line_MHz": 1.78}, "O4": {"Vzz_1e21_V_per_m2": 9.76, "asymmetry": 0.43, "isotope": "17O", "quadrupole_coupling_size_MHz": 6.04, "highest_NQR_line_MHz": 1.75}, "O5": {"Vzz_1e21_V_per_m2": 9.66, "asymmetry": 0.25, "isotope": "17O", "quadrupole_coupling_size_MHz": 5.98, "highest_NQR_line_MHz": 1.77}, "O6": {"Vzz_1e21_V_per_m2": 9.64, "asymmetry": 0.4, "isotope": "17O", "quadrupole_coupling_size_MHz": 5.97, "highest_NQR_line_MHz": 1.74}, "O7": {"Vzz_1e21_V_per_m2": 11.7, "asymmetry": 0.68, "isotope": "17O", "quadrupole_coupling_size_MHz": 7.24, "highest_NQR_line_MHz": 2.02}, "O8": {"Vzz_1e21_V_per_m2": 7.79, "asymmetry": 0.57, "isotope": "17O", "quadrupole_coupling_size_MHz": 4.82, "highest_NQR_line_MHz": 1.37}, "O9": {"Vzz_1e21_V_per_m2": 9.41, "asymmetry": 0.32, "isotope": "17O", "quadrupole_coupling_size_MHz": 5.82, "highest_NQR_line_MHz": 1.71}, "O10": {"Vzz_1e21_V_per_m2": 9.72, "asymmetry": 0.23, "isotope": "17O", "quadrupole_coupling_size_MHz": 6.02, "highest_NQR_line_MHz": 1.79}, "O11": {"Vzz_1e21_V_per_m2": 10.0, "asymmetry": 0.21, "isotope": "17O", "quadrupole_coupling_size_MHz": 6.19, "highest_NQR_line_MHz": 1.84}, "O12": {"Vzz_1e21_V_per_m2": -13.2, "asymmetry": 0.66, "isotope": "17O", "quadrupole_coupling_size_MHz": 8.15, "highest_NQR_line_MHz": 2.28}, "O13": {"Vzz_1e21_V_per_m2": 9.85, "asymmetry": 0.53, "isotope": "17O", "quadrupole_coupling_size_MHz": 6.09, "highest_NQR_line_MHz": 1.74}, "O14": {"Vzz_1e21_V_per_m2": 10.6, "asymmetry": 0.78, "isotope": "17O", "quadrupole_coupling_size_MHz": 6.58, "highest_NQR_line_MHz": 1.8}}}, "structure": {"cell": {"a": 7.403, "b": 7.625, "c": 9.886, "alpha": 68.37, "beta": 69.69, "gamma": 65.15}, "sites": [["Cu", "1a", 0, 0, 0], ["Al", "2i", 0.2446, 0.5019, 0.2429], ["Al", "2i", 0.2446, 0.8155, 0.7262], ["Al", "2i", 0.2866, 0.1751, 0.7514], ["H", "2i", 0.0131, 0.6567, 0.0838], ["H", "2i", 0.1464, 0.1509, 0.1772], ["H", "2i", 0.1296, 0.9337, 0.2595], ["H", "2i", 0.175, 0.1641, 0.5437], ["H", "2i", 0.3501, 0.8833, 0.4073], ["H", "2i", 0.3462, 0.8152, 0.9503], ["H", "2i", 0.4052, 0.0839, 0.3317], ["H", "2i", 0.4296, 0.3011, 0.4291], ["P", "2i", 0.1595, 0.6131, 0.5406], ["P", "2i", 0.3499, 0.3854, 0.9434], ["O", "2i", 0.0119, 0.7201, 0.1534], ["O", "2i", 0.0623, 0.0677, 0.2012], ["O", "2i", 0.0659, 0.3648, 0.387], ["O", "2i", 0.1981, 0.6565, 0.3704], ["O", "2i", 0.2148, 0.5898, 0.8665], ["O", "2i", 0.2132, 0.7721, 0.5655], ["O", "2i", 0.2349, 0.0752, 0.6278], ["O", "2i", 0.2651, 0.9143, 0.8767], ["O", "2i", 0.2716, 0.3557, 0.1136], ["O", "2i", 0.2993, 0.4031, 0.6044], ["O", "2i", 0.3293, 0.2204, 0.9043], ["O", "2i", 0.4248, 0.9565, 0.3156], ["O", "2i", 0.4237, 0.6321, 0.0984], ["O", "2i", 0.4646, 0.2921, 0.3269]], "relaxed_in": "r²SCAN+U (U = 3 eV on Cu)", "starting_structure": "a calculated one from the Materials Project"}, "ground_state": {"method": "r²SCAN+U", "program": "dft", "energy_above_hull_meV_per_atom": 0, "magnetic_order": "ferromagnetic", "kind_of_order_is_decided_in_this_method": false}, "notes_on_the_results": {"notes": ["By Löwdin's projections, Cu's d orbitals hold 9.27 electrons, and dxy + dx²−y² − (dxz + dyz)/2 − dz² is −0.64, with z along the axis of Vzz. These counts move charge from anions to cations, so they compare only between sites with like neighbours, and to about 0.03 electron. A positive imbalance makes Vzz more positive, but uneven p orbitals, which aren't counted, often outweigh it.", "The remaining notes are on the crystal's structure and ground state.", "Learned potentials relaxed some other structures of this formula and put them higher, and DFT didn't calculate them, so one may still be lower.", "The magnetic order is undecided, since the lowest states are too close to rank with confidence. The spins lie 7.4 Å or more apart and hardly couple, so they would be paramagnetic at all but the lowest temperatures.", "The electrons with a U may settle in several states, and this is the lowest that a search found in this cell."]}, "run_times": {"this_property": ["r²SCAN+U single point with electric field gradients (55 atoms, 96 k-points, spin-polarised): 60 s on 16 vCPUs (AMD EPYC).", "r²SCAN+U single point (55 atoms, 96 k-points, spin-polarised): 1.8 min on 16 vCPUs (AMD EPYC).", "Together these used 45 vCPU-minutes."]}}